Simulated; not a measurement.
{"series": "Wet etching by water, with 6 further water molecules: Ge(GeH₃)–GeH₃, with H or OH on the centre", "what_changes": "the number of OH groups on the centre", "about": "These values are gathered from the members' own records, and the series may have further members that aren't given here. A pair of members is compared in the methods that have both. The methods disagree on it if two put it in opposite orders, each by more than any stated margin, and it's otherwise too close to tell if one is within that margin. Signs are counted likewise. A percentage is null where the mean size is within the margin. Agreement between methods doesn't show that they're right.", "quantities": [{"quantity": "the free-energy barrier at 25 °C, in kJ/mol, as the largest rise from the separate reactants, their complex or an intermediate", "methods_and_checks": ["Each cluster is a free molecule, whose name gives the bond that breaks after a dash, or as atoms 1 and 2 of its SMILES, and one step's rate isn't a film's etch rate. The functionals' values are def2-TZVPD single points by PySCF 2.15.1, in SMD water unless another continuum is named, on B3LYP-D4's structures, which a learned potential proposed, and with B3LYP-D4's vibrations. Any CCSD(T) is Psi4 1.11's DLPNO, with MP2's correction to the basis limit and ωB97M-V's solvation. The separate reactants are the cluster alone, and the etchant with its waters, each at 1 mol/L but for water, which is pure. Every method's barrier is along the path whose top is the lowest found by ωB97M-V, though it may start from a minimum beside that path, and every method's highest free energy is on that same path, which needn't be the lowest by the other methods. These calculations missed their check against measurements. ωB97M-V's barriers are 13 kJ/mol (17%) off on average for molecules in water, and order 49 of 53 clearly different pairs rightly, but its differences are about as far off as the measured ones are large. Against films' etch rates it's 27 kJ/mol (30%) off for Si, Ge and their compounds, and 44 (54%) too low for metals' oxides. It orders only 24 of 35 clear pairs of films rightly, and wrongly makes nitride faster than silica in dilute HF, and Ge slower than Si in H₂O₂."], "members": [{"member": "GeH₂(GeH₃)–GeH₃", "note": "Direct. Its record lists a doubt.", "ωB97M-V": 160.3, "PBE0-D3(BJ)": 161.5, "r²SCAN-D4": 158.3, "LC-ωPBE-D3(BJ)": 173.4, "ωB97M-V in C-PCM": 177.6}, {"member": "Ge(GeH₃)(OH)₂–GeH₃", "note": "Direct.", "ωB97M-V": 129.6, "PBE0-D3(BJ)": 122.9, "r²SCAN-D4": 116.3, "LC-ωPBE-D3(BJ)": 141.8, "ωB97M-V in C-PCM": 132.1}], "agreement": {"margin": 4.0, "all methods": {"on_each_member's_sign": {"agree": 2, "disagree": 0}, "on_each_pair's_order": {"agree": 1, "disagree": 0}}, "PBE0-D3(BJ) against ωB97M-V": {"on_each_member's_sign": {"agree": 2, "disagree": 0}, "on_each_pair's_order": {"agree": 1, "disagree": 0}, "mean_difference": -2.75, "mean_absolute_difference_as_percent_of_the_mean_size": 2.7, "mean_absolute_difference_in_changes_between_members_as_percent_of_their_mean_size": 25.7}, "r²SCAN-D4 against ωB97M-V": {"on_each_member's_sign": {"agree": 2, "disagree": 0}, "on_each_pair's_order": {"agree": 1, "disagree": 0}, "mean_difference": -7.65, "mean_absolute_difference_as_percent_of_the_mean_size": 5.3, "mean_absolute_difference_in_changes_between_members_as_percent_of_their_mean_size": 36.8}, "LC-ωPBE-D3(BJ) against ωB97M-V": {"on_each_member's_sign": {"agree": 2, "disagree": 0}, "on_each_pair's_order": {"agree": 1, "disagree": 0}, "mean_difference": 12.7, "mean_absolute_difference_as_percent_of_the_mean_size": 8.7, "mean_absolute_difference_in_changes_between_members_as_percent_of_their_mean_size": 2.9}, "ωB97M-V in C-PCM against ωB97M-V": {"on_each_member's_sign": {"agree": 2, "disagree": 0}, "on_each_pair's_order": {"agree": 1, "disagree": 0}, "mean_difference": 9.9, "mean_absolute_difference_as_percent_of_the_mean_size": 6.8, "mean_absolute_difference_in_changes_between_members_as_percent_of_their_mean_size": 48.2}}}, {"quantity": "the path's highest free energy above the separate reactants at 25 °C, in kJ/mol", "methods_and_checks": ["Each cluster is a free molecule, whose name gives the bond that breaks after a dash, or as atoms 1 and 2 of its SMILES, and one step's rate isn't a film's etch rate. The functionals' values are def2-TZVPD single points by PySCF 2.15.1, in SMD water unless another continuum is named, on B3LYP-D4's structures, which a learned potential proposed, and with B3LYP-D4's vibrations. Any CCSD(T) is Psi4 1.11's DLPNO, with MP2's correction to the basis limit and ωB97M-V's solvation. The separate reactants are the cluster alone, and the etchant with its waters, each at 1 mol/L but for water, which is pure. Every method's barrier is along the path whose top is the lowest found by ωB97M-V, though it may start from a minimum beside that path, and every method's highest free energy is on that same path, which needn't be the lowest by the other methods. These calculations missed their check against measurements. ωB97M-V's barriers are 13 kJ/mol (17%) off on average for molecules in water, and order 49 of 53 clearly different pairs rightly, but its differences are about as far off as the measured ones are large. Against films' etch rates it's 27 kJ/mol (30%) off for Si, Ge and their compounds, and 44 (54%) too low for metals' oxides. It orders only 24 of 35 clear pairs of films rightly, and wrongly makes nitride faster than silica in dilute HF, and Ge slower than Si in H₂O₂."], "members": [{"member": "GeH₂(GeH₃)–GeH₃", "ωB97M-V": 160.3, "PBE0-D3(BJ)": 161.5, "r²SCAN-D4": 158.3, "LC-ωPBE-D3(BJ)": 173.4, "ωB97M-V in C-PCM": 177.6}, {"member": "Ge(GeH₃)(OH)₂–GeH₃", "ωB97M-V": 129.6, "PBE0-D3(BJ)": 122.9, "r²SCAN-D4": 116.3, "LC-ωPBE-D3(BJ)": 141.8, "ωB97M-V in C-PCM": 132.1}], "agreement": {"margin": 4.0, "all methods": {"on_each_member's_sign": {"agree": 2, "disagree": 0}, "on_each_pair's_order": {"agree": 1, "disagree": 0}}, "PBE0-D3(BJ) against ωB97M-V": {"on_each_member's_sign": {"agree": 2, "disagree": 0}, "on_each_pair's_order": {"agree": 1, "disagree": 0}, "mean_difference": -2.75, "mean_absolute_difference_as_percent_of_the_mean_size": 2.7, "mean_absolute_difference_in_changes_between_members_as_percent_of_their_mean_size": 25.7}, "r²SCAN-D4 against ωB97M-V": {"on_each_member's_sign": {"agree": 2, "disagree": 0}, "on_each_pair's_order": {"agree": 1, "disagree": 0}, "mean_difference": -7.65, "mean_absolute_difference_as_percent_of_the_mean_size": 5.3, "mean_absolute_difference_in_changes_between_members_as_percent_of_their_mean_size": 36.8}, "LC-ωPBE-D3(BJ) against ωB97M-V": {"on_each_member's_sign": {"agree": 2, "disagree": 0}, "on_each_pair's_order": {"agree": 1, "disagree": 0}, "mean_difference": 12.7, "mean_absolute_difference_as_percent_of_the_mean_size": 8.7, "mean_absolute_difference_in_changes_between_members_as_percent_of_their_mean_size": 2.9}, "ωB97M-V in C-PCM against ωB97M-V": {"on_each_member's_sign": {"agree": 2, "disagree": 0}, "on_each_pair's_order": {"agree": 1, "disagree": 0}, "mean_difference": 9.9, "mean_absolute_difference_as_percent_of_the_mean_size": 6.8, "mean_absolute_difference_in_changes_between_members_as_percent_of_their_mean_size": 48.2}}}, {"quantity": "the free energy of the whole reaction with the neutral reagent, between separate molecules with no explicit water at 25 °C, in kJ/mol", "methods_and_checks": ["Each cluster is a free molecule, whose name gives the bond that breaks after a dash, or as atoms 1 and 2 of its SMILES, and one step's rate isn't a film's etch rate. The functionals' values are def2-TZVPD single points by PySCF 2.15.1, in SMD water unless another continuum is named, on B3LYP-D4's structures, which a learned potential proposed, and with B3LYP-D4's vibrations. Any CCSD(T) is Psi4 1.11's DLPNO, with MP2's correction to the basis limit and ωB97M-V's solvation. The separate reactants are the cluster alone, and the etchant with its waters, each at 1 mol/L but for water, which is pure.", "Against eight measured equilibria, ωB97M-V's net reactions are 28 kJ/mol (109%) too favourable for the four in which HF replaces a borate's OH, and 6 (47%) off on average for the rest."], "members": [{"member": "GeH₂(GeH₃)–GeH₃", "ωB97M-V": 8.3, "PBE0-D3(BJ)": 20.3, "r²SCAN-D4": 10.3, "LC-ωPBE-D3(BJ)": 12.8, "CCSD(T)": 15.0, "ωB97M-V in C-PCM": 9.5}, {"member": "Ge(GeH₃)(OH)₂–GeH₃", "ωB97M-V": -26.6, "PBE0-D3(BJ)": -15.2, "r²SCAN-D4": -27.3, "LC-ωPBE-D3(BJ)": -22.6, "CCSD(T)": -22.3, "ωB97M-V in C-PCM": -28.3}], "agreement": {"margin": 4.0, "all methods": {"on_each_member's_sign": {"agree": 2, "disagree": 0}, "on_each_pair's_order": {"agree": 1, "disagree": 0}}, "PBE0-D3(BJ) against ωB97M-V": {"on_each_member's_sign": {"agree": 2, "disagree": 0}, "on_each_pair's_order": {"agree": 1, "disagree": 0}, "mean_difference": 11.7, "mean_absolute_difference_as_percent_of_the_mean_size": 67.0, "mean_absolute_difference_in_changes_between_members_as_percent_of_their_mean_size": 1.7}, "r²SCAN-D4 against ωB97M-V": {"on_each_member's_sign": {"agree": 2, "disagree": 0}, "on_each_pair's_order": {"agree": 1, "disagree": 0}, "mean_difference": 0.65, "mean_absolute_difference_as_percent_of_the_mean_size": 7.7, "mean_absolute_difference_in_changes_between_members_as_percent_of_their_mean_size": 7.7}, "LC-ωPBE-D3(BJ) against ωB97M-V": {"on_each_member's_sign": {"agree": 2, "disagree": 0}, "on_each_pair's_order": {"agree": 1, "disagree": 0}, "mean_difference": 4.25, "mean_absolute_difference_as_percent_of_the_mean_size": 24.4, "mean_absolute_difference_in_changes_between_members_as_percent_of_their_mean_size": 1.4}, "CCSD(T) against ωB97M-V": {"on_each_member's_sign": {"agree": 2, "disagree": 0}, "on_each_pair's_order": {"agree": 1, "disagree": 0}, "mean_difference": 5.5, "mean_absolute_difference_as_percent_of_the_mean_size": 31.5, "mean_absolute_difference_in_changes_between_members_as_percent_of_their_mean_size": 6.9}, "ωB97M-V in C-PCM against ωB97M-V": {"on_each_member's_sign": {"agree": 2, "disagree": 0}, "on_each_pair's_order": {"agree": 1, "disagree": 0}, "mean_difference": -0.25, "mean_absolute_difference_as_percent_of_the_mean_size": 8.3, "mean_absolute_difference_in_changes_between_members_as_percent_of_their_mean_size": 8.3}}}]}